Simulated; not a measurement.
{"material": "amorphous SiO₂/largely crystalline HfO₂ with an oxide layer of 50% Ga and 50% Ta", "family": "dipole layers between amorphous silica and largely crystalline hafnia", "design": {"dopant": "Ta", "codopant": "Ga", "share": 50}, "added_cations_1e14_per_cm2": {"Ga": 3.63, "Ta": 3.63}, "method": "Learned potentials made this structure. NEP89 quenched the two films, and PET-MAD relaxed them, and then, with every mass set to 25 u, melted the middle of the stack at 5000 K, held it at 3200 K for 4.5 ps, cooled it to 1400 K in 9 ps and then to 100 K, and relaxed it. r²SCAN at 500 eV (PAW, Γ point, dipole correction) then relaxed it for up to 12 steps, towards 0.12 eV/Å. Atoms tagged 0 stayed where the potentials put them, and those tagged 2 moved as one body. The undoped stacks' and crystalline oxides' values were calculated beforehand in the DFT code, with the same PAW files. A threshold shift is the vacuum step of a blank, which is the same stack with a layer of HfO₂, less this stack's.", "check_against_measurements": "This method missed its check: for six elements, differences between mean shifts were 0.32 V off, where 0.25 was allowed and predicting no change gives 0.44. That supports a large change's direction, and not its size. The other quantities are unchecked. No measured shift was compared for Ga.", "limits": "There is no silicon channel, gate metal or fixed charge, and the layer was put at the interface by hand. The potentials have no explicit long-range electrostatics. PET-MAD's energies favour large dipoles more than r²SCAN's do, so it probably exaggerates differences between layers. The slab's free faces can set its gap. The melt's height is fixed by an assumed volume for each oxide, which the added thickness mostly repeats.", "note": "This is one small glass. Its step scatters from glass to glass by 0.6 to 1.2 V, depending on the layer, so only the mean of many is a prediction. A state's shares are as the DFT code divides it among the atoms, and another division would give other shares.", "zero_of_the_shifts": "The blank only adds HfO₂ to HfO₂, which should shift nothing, yet its vacuum step lies 0.26 ± 0.05 V from that of the stack with no layer, for an unknown cause. So the zero of these shifts is unsure by about that much, and those from the blank were mostly more negative than the measured ones.", "threshold_shift_of_all_cells_V": {"mean": 0.022, "standard_error": 0.058, "cells": 127, "mean_from_the_stack_with_no_layer": 0.29}, "r2SCAN": {"vacuum_step_hafnia_less_silica_eV": -0.678, "slab_gap_eV": 3.781, "highest_filled_state_shares": {"O": 0.95, "Si": 0.0, "Hf": 0.04, "Ta": 0.0, "Ga": 0.01}, "lowest_empty_state_shares": {"O": 0.43, "Si": 0.02, "Hf": 0.09, "Ta": 0.39, "Ga": 0.07}, "threshold_shift_V": -0.982, "largest_force_left_eV_per_angstrom": 0.117, "dopants": {"Ga": {"effective_coordination_number": 4.33, "oxygen_bond_angstrom": 1.898, "share_of_its_oxygens_on_Si": 0.06, "share_of_its_oxygens_on_Hf": 0.81}, "Ta": {"effective_coordination_number": 4.2, "oxygen_bond_angstrom": 1.877, "share_of_its_oxygens_on_Si": 0.13, "share_of_its_oxygens_on_Hf": 0.67}}, "Si_O_Si_bridges": 47, "oxygens_on_one_Si": 2, "O_O_bonds": 0}, "structure_from_the_learned_potentials": {"cell_angstrom": [10.5, 10.5, 29.0], "elements": "O O O O O O Si O O O O Si O Si O O O O O O Si Si O O O Si O O Si Si O O Si O O O Si Si O O O Si O Si O Si O O O O O Si Si Si O O Si Si O Si O Si O Si O O O Si O O O Si O Hf Hf O O Hf O Hf Hf O O Hf O O Hf O O O O O Hf Hf Hf O O O O O O Hf O Hf O O O Hf O Hf O Hf Hf Hf O O Hf O O O O O O Hf O O O O O O O O Hf O O O Hf Hf O O Hf Hf O O O O O Ta O Ga O O O Ga Ga O O Ga Ta O O Ta O O O O Ta O", "tags": "011100101001001010101011100101000010110010110100011001110010010011011101122211221122222221111111222122221222111221111121211112221121122121222111111111111111111111111111", "positions_angstrom": [[5.513, 0.102, 5.491], [9.687, 0.874, 9.929], [10.432, 5.829, 11.924], [6.161, 7.071, 10.201], [1.048, 9.253, 6.254], [4.401, 6.578, 8.379], [4.314, 3.518, 9.569], [0.268, 1.223, 5.45], [5.709, 0.926, 12.469], [9.171, 1.807, 7.436], [7.974, 6.078, 5.321], [4.495, 1.962, 12.172], [6.774, 4.021, 6.3], [9.333, 6.546, 8.063], [9.037, 2.57, 12.005], [2.059, 8.61, 8.568], [8.199, 0.093, 11.946], [5.366, 3.629, 8.381], [9.329, 6.796, 9.726], [2.837, 3.448, 8.941], [5.047, 7.725, 9.276], [8.251, 4.642, 6.1], [4.458, 4.812, 10.536], [9.468, 8.064, 12.431], [3.102, 1.253, 12.62], [6.03, 10.327, 8.505], [4.247, 4.987, 6.337], [6.36, 0.031, 10.074], [10.263, 1.562, 8.588], [2.4, 8.756, 10.135], [8.074, 7.434, 7.508], [4.642, 2.486, 6.082], [9.298, 1.867, 5.816], [9.106, 3.44, 5.378], [0.329, 0.677, 12.302], [2.879, 0.58, 5.99], [6.634, 10.309, 11.672], [1.444, 6.036, 11.381], [4.71, 0.629, 7.964], [7.489, 8.835, 5.395], [3.112, 5.2, 15.13], [4.408, 0.924, 6.374], [1.633, 7.606, 10.996], [1.787, 1.011, 11.665], [7.22, 0.104, 7.451], [4.208, 5.103, 12.086], [5.75, 8.758, 8.268], [9.016, 5.047, 7.489], [2.831, 7.26, 6.434], [1.624, 2.476, 10.979], [2.119, 10.248, 10.689], [1.318, 0.357, 6.37], [1.547, 7.996, 7.16], [1.468, 3.533, 9.763], [2.672, 5.547, 12.333], [1.424, 5.106, 10.074], [7.268, 7.373, 6.075], [4.265, 6.544, 6.757], [6.366, 8.757, 12.179], [5.257, 3.793, 6.769], [1.049, 0.831, 7.907], [6.369, 7.153, 11.789], [5.643, 7.14, 6.115], [7.098, 10.354, 5.839], [4.565, 2.274, 10.587], [3.992, 8.466, 10.264], [0.276, 7.023, 7.443], [9.422, 1.078, 11.537], [5.221, 6.27, 12.568], [0.19, 3.091, 8.937], [8.124, 0.929, 5.178], [9.241, 6.789, 11.377], [8.884, 4.713, 19.948], [0.508, 1.783, 23.392], [0.509, 7.038, 23.39], [5.761, 2.936, 23.813], [5.716, 5.387, 15.457], [7.684, 4.958, 16.047], [9.262, 8.188, 23.815], [9.259, 9.623, 22.286], [0.237, 1.648, 20.022], [9.315, 9.828, 20.225], [2.254, 8.185, 23.816], [7.508, 7.039, 23.395], [7.508, 0.534, 21.805], [4.008, 0.534, 21.803], [2.259, 4.372, 22.293], [5.759, 8.187, 23.822], [9.259, 5.745, 23.764], [3.883, 2.217, 18.09], [7.058, 3.639, 17.602], [0.87, 8.529, 17.433], [5.248, 8.537, 18.642], [0.498, 8.919, 19.379], [7.577, 0.26, 19.537], [9.906, 7.112, 19.573], [7.512, 3.26, 21.999], [4.009, 5.785, 21.808], [0.512, 5.776, 21.81], [0.505, 0.348, 18.614], [0.51, 3.251, 22.001], [4.008, 7.036, 23.394], [5.756, 0.496, 23.76], [2.258, 9.621, 22.285], [6.134, 1.795, 19.496], [0.508, 8.5, 21.992], [2.261, 5.743, 23.765], [5.76, 4.376, 22.289], [5.863, 6.983, 19.857], [4.211, 0.976, 19.69], [0.512, 3.182, 18.751], [5.758, 9.624, 22.291], [9.262, 4.374, 22.292], [4.228, 6.456, 16.422], [3.744, 7.147, 18.365], [7.433, 8.75, 18.522], [4.268, 5.584, 19.611], [0.363, 6.591, 14.66], [2.257, 2.933, 23.821], [0.482, 9.273, 14.583], [4.009, 3.259, 22.004], [0.896, 5.601, 17.404], [2.329, 4.93, 20.075], [7.927, 6.579, 19.704], [4.472, 4.827, 17.745], [9.258, 0.493, 23.759], [4.01, 8.507, 22.006], [0.508, 0.526, 21.807], [5.207, 2.601, 15.592], [8.72, 2.01, 19.86], [7.508, 5.786, 21.811], [9.472, 4.035, 15.819], [1.038, 4.712, 15.581], [9.259, 2.935, 23.818], [5.757, 5.745, 23.763], [5.799, 9.858, 20.209], [7.509, 1.79, 23.388], [0.49, 5.142, 19.212], [7.508, 8.507, 22.004], [2.257, 0.491, 23.757], [4.008, 1.786, 23.389], [1.927, 1.752, 17.556], [5.71, 7.908, 16.712], [2.293, 1.657, 19.869], [0.452, 3.826, 13.778], [7.774, 6.361, 11.917], [7.854, 6.243, 17.71], [1.794, 9.173, 15.975], [8.655, 9.208, 15.72], [7.383, 3.321, 19.471], [8.219, 6.891, 15.24], [0.122, 1.083, 16.334], [5.877, 4.386, 20.163], [4.496, 4.018, 14.852], [5.268, 3.119, 17.348], [4.5, 3.588, 12.871], [7.774, 4.428, 13.976], [7.58, 7.943, 16.774], [9.181, 3.28, 13.836], [2.156, 9.28, 20.257], [8.464, 1.646, 14.586], [8.937, 0.597, 16.065], [7.892, 0.769, 17.559], [1.925, 3.126, 16.235], [2.589, 0.272, 16.3], [3.091, 7.931, 15.59], [9.672, 7.883, 14.336], [4.053, 10.057, 18.38]]}, "structure_after_r2SCAN": {"cell_angstrom": [10.5, 10.5, 29.0], "elements": "O O O O O O Si O O O O Si O Si O O O O O O Si Si O O O Si O O Si Si O O Si O O O Si Si O O O Si O Si O Si O O O O O Si Si Si O O Si Si O Si O Si O Si O O O Si O O O Si O Hf Hf O O Hf O Hf Hf O O Hf O O Hf O O O O O Hf Hf Hf O O O O O O Hf O Hf O O O Hf O Hf O Hf Hf Hf O O Hf O O O O O O Hf O O O O O O O O Hf O O O Hf Hf O O Hf Hf O O O O O Ta O Ga O O O Ga Ga O O Ga Ta O O Ta O O O O Ta O", "tags": "011100101001001010101011100101000010110010110100011001110010010011011101122211221122222221111111222122221222111221111121211112221121122121222111111111111111111111111111", "positions_angstrom": [[5.513, 0.102, 5.491], [9.719, 0.82, 9.907], [10.455, 5.789, 11.939], [6.206, 7.07, 10.191], [1.048, 9.253, 6.254], [4.401, 6.578, 8.379], [4.314, 3.527, 9.573], [0.268, 1.223, 5.45], [5.762, 0.953, 12.45], [9.171, 1.807, 7.436], [7.974, 6.078, 5.321], [4.543, 1.975, 12.154], [6.774, 4.021, 6.3], [9.333, 6.546, 8.063], [9.265, 2.604, 11.909], [2.059, 8.61, 8.568], [8.238, 0.142, 11.939], [5.366, 3.629, 8.381], [9.369, 6.792, 9.718], [2.837, 3.448, 8.941], [5.074, 7.71, 9.278], [8.251, 4.642, 6.1], [4.469, 4.821, 10.534], [9.717, 8.114, 12.351], [3.159, 1.242, 12.596], [6.03, 10.327, 8.505], [4.247, 4.987, 6.337], [6.393, 0.051, 10.058], [10.263, 1.562, 8.588], [2.424, 8.722, 10.134], [8.074, 7.434, 7.508], [4.642, 2.486, 6.082], [9.298, 1.867, 5.816], [9.106, 3.44, 5.378], [0.389, 0.62, 12.293], [2.879, 0.58, 5.99], [6.678, 10.343, 11.657], [1.481, 6.005, 11.402], [4.71, 0.629, 7.964], [7.489, 8.835, 5.395], [3.623, 5.262, 14.998], [4.408, 0.924, 6.374], [1.653, 7.566, 10.975], [1.844, 0.972, 11.656], [7.22, 0.104, 7.451], [4.264, 5.111, 12.095], [5.75, 8.758, 8.268], [9.016, 5.047, 7.489], [2.831, 7.26, 6.434], [1.652, 2.417, 10.949], [2.169, 10.218, 10.673], [1.318, 0.357, 6.37], [1.547, 7.996, 7.16], [1.474, 3.503, 9.771], [2.737, 5.568, 12.329], [1.434, 5.065, 10.107], [7.268, 7.373, 6.075], [4.265, 6.544, 6.757], [6.386, 8.799, 12.148], [5.257, 3.793, 6.769], [1.049, 0.831, 7.907], [6.424, 7.195, 11.78], [5.643, 7.14, 6.115], [7.098, 10.354, 5.839], [4.576, 2.271, 10.567], [4.014, 8.431, 10.268], [0.276, 7.023, 7.443], [9.5, 1.066, 11.517], [5.3, 6.275, 12.544], [0.186, 3.086, 8.946], [8.124, 0.929, 5.178], [9.329, 6.827, 11.375], [9.503, 4.653, 19.795], [1.136, 1.704, 23.243], [1.137, 6.959, 23.241], [6.389, 2.857, 23.664], [6.245, 5.386, 15.32], [8.211, 4.974, 15.939], [9.89, 8.109, 23.666], [9.887, 9.544, 22.137], [0.862, 1.571, 19.883], [9.958, 9.799, 20.063], [2.881, 8.107, 23.667], [8.136, 6.96, 23.246], [8.136, 0.455, 21.656], [4.636, 0.455, 21.654], [2.886, 4.293, 22.144], [6.387, 8.108, 23.674], [9.887, 5.666, 23.615], [4.479, 2.175, 17.947], [7.633, 3.616, 17.456], [1.507, 8.482, 17.242], [5.853, 8.509, 18.515], [1.123, 8.87, 19.188], [8.193, 0.218, 19.415], [10.513, 7.065, 19.421], [8.14, 3.181, 21.85], [4.636, 5.706, 21.659], [1.14, 5.698, 21.662], [1.15, 0.31, 18.444], [1.138, 3.172, 21.852], [4.636, 6.957, 23.246], [6.384, 0.417, 23.611], [2.885, 9.542, 22.136], [6.741, 1.751, 19.366], [1.136, 8.422, 21.843], [2.889, 5.665, 23.616], [6.388, 4.298, 22.14], [6.483, 6.949, 19.72], [4.812, 0.923, 19.548], [1.133, 3.122, 18.606], [6.386, 9.545, 22.142], [9.89, 4.295, 22.143], [4.793, 6.482, 16.292], [4.345, 7.124, 18.238], [8.032, 8.774, 18.376], [4.887, 5.545, 19.46], [0.888, 6.582, 14.486], [2.884, 2.854, 23.672], [1.074, 9.25, 14.395], [4.637, 3.18, 21.855], [1.458, 5.552, 17.262], [2.949, 4.885, 19.913], [8.537, 6.504, 19.595], [5.051, 4.8, 17.596], [9.885, 0.414, 23.61], [4.637, 8.428, 21.857], [1.136, 0.448, 21.658], [5.757, 2.619, 15.44], [9.345, 1.97, 19.727], [8.135, 5.707, 21.662], [9.993, 4.04, 15.684], [1.557, 4.692, 15.426], [9.887, 2.856, 23.669], [6.385, 5.666, 23.614], [6.406, 9.812, 20.071], [8.137, 1.711, 23.239], [1.1, 5.082, 19.078], [8.136, 8.429, 21.855], [2.885, 0.412, 23.608], [4.635, 1.707, 23.24], [2.527, 1.761, 17.391], [6.316, 7.876, 16.591], [2.912, 1.622, 19.759], [0.944, 3.782, 13.621], [7.858, 6.489, 11.94], [8.429, 6.227, 17.603], [2.398, 9.175, 15.788], [9.276, 9.224, 15.603], [7.993, 3.259, 19.32], [8.789, 6.91, 15.164], [0.706, 1.12, 16.165], [6.513, 4.35, 20.006], [4.974, 4.034, 14.775], [5.848, 3.092, 17.209], [4.616, 3.585, 12.836], [8.286, 4.512, 13.874], [8.19, 7.948, 16.673], [9.646, 3.318, 13.709], [2.767, 9.209, 20.093], [8.959, 1.688, 14.498], [9.52, 0.623, 15.934], [8.525, 0.777, 17.449], [2.532, 3.138, 16.055], [3.165, 0.282, 16.121], [3.728, 7.977, 15.398], [10.202, 7.9, 14.214], [4.66, 10.024, 18.22]]}, "run_times": ["melt and quench of 2 cells with the learned potential PET-MAD, 64 runs (168 atoms): 1,980 to 5,431 s each on 4 vCPUs (AMD EPYC, Intel Xeon).", "r²SCAN relaxation, 128 runs (168 atoms): 87 to 1,129 s each on 16 vCPUs (AMD EPYC, Intel Xeon).", "HSE06 single point, 4 runs (168 atoms): 411 to 964 s each on 16 vCPUs (AMD EPYC, Intel Xeon)."]}